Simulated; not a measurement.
{"formula": "Cu6NbO8", "space_group": "F222", "property": "plasma frequency and Fermi velocity", "method": {"name": "r²SCAN+U (U = 3 eV on Cu)", "program": "The DFT code and BoltzTraP2 26.3.1", "known_error": "In our tests on 28 metals, its plasma frequencies missed the measured ones by 13% in the median and were mostly too high, most of all in the magnets Fe and FeSn, at 1.7 and 2.6 times the measured."}, "notes": ["BoltzTraP2 interpolated the bands from 476 irreducible k-points. The sums over the Fermi surface are at 300 K, without spin–orbit coupling. The plasma frequency is Drude's, unscreened. All electrons are taken to have one mean free path λ, which isn't calculated. Correlations that make electrons heavier are left out.", "These figures depend on the U, and this method can leave a real Mott insulator metallic.", "These are the figures of the magnetic order that is given, and can change much with that order.", "The remaining notes are on the crystal's structure and ground state.", "r²SCAN+U can choose the wrong magnetic order, or give one to a crystal that really has none."], "caution": "Some of these results are doubtful; see the notes after them.", "structure": {"cell": {"a": 8.988, "b": 9.192, "c": 9.232}, "sites": [["Cu", "8e", 0.2802, 0, 0], ["Cu", "8f", 0, 0.2471, 0], ["Cu", "8g", 0, 0, 0.2253], ["Nb", "4c", 0.25, 0.25, 0.25], ["O", "16k", 0.0952, 0.1195, 0.366], ["O", "16k", 0.1312, 0.1137, 0.1011]], "relaxed_in": "r²SCAN+U (U = 3 eV on Cu)", "starting_structure": "a calculated one from the Alexandria database"}, "values": {"plasma_frequency_eV": 0.29, "rms_fermi_velocity_1e5_m_per_s": 1.18, "resistivity_times_mean_free_path_1e-16_ohm_m2": 714, "lowest_plasma_frequency_eV": 0.22, "highest_plasma_frequency_eV": 0.36, "resistivity_times_mean_free_path_along_best_axis_1e-16_ohm_m2": 493, "resistivity_times_mean_free_path_along_worst_axis_1e-16_ohm_m2": null, "spin_polarisation_of_current_percent": -66}, "ground_state": {"method": "r²SCAN+U", "program": "dft", "energy_above_hull_meV_per_atom": 138, "magnetic_order": "ferrimagnetic", "kind_of_order_is_decided_in_this_method": false}, "notes_on_the_results": {"notes": ["The plasma frequency is 0.36 eV along a, 0.28 along c and 0.22 along b, with a root mean square of 0.29.", "The resistivity times λ is 493 × 10⁻¹⁶ Ω m² along a, 805 along c and 1100 along b, with a harmonic mean of 714. A product of over 999 isn't given as a value, since it is only rough, and the k-mesh's noise can make it far too low.", "The mean plasma frequency is 0.12 eV for the majority spin and 0.27 eV for the minority spin, which add in squares. In these sums the two spins have 0.01 and 0.02 states per eV and atom, with root-mean-square velocities of 0.92 and 1.27 × 10⁵ m/s. With one relaxation time, the current's spin polarisation is 66%, in favour of the minority spin.", "In this method it has few carriers, whose number rests on a slight overlap of the bands, so these figures are only rough.", "The remaining notes are on the crystal's structure and ground state.", "The crystal's relaxation began in space group Fm-3m with 15 atoms in the primitive cell, and didn't keep that symmetry.", "The magnetic order is undecided, since the lowest states are too close to rank with confidence.", "The crystal comes out as a metal with its U, which suits insulators: a U favours moments, and an order of charges or orbitals that would open a gap can be missed."]}, "run_times": {"this_property": ["r²SCAN+U single point with band energies, 5 runs (15 atoms, 8×8×8 k-mesh, spin-polarised): from 38 s (bands at 74 k-points) to 2.0 min (bands at 476 k-points) on 16 vCPUs (AMD EPYC), summing to 6.6 min.", "BoltzTraP2, band interpolation and Boltzmann transport, 3 runs (15 atoms, 5 bands): from 3 s (74 irreducible k-points) to 4 s (476 irreducible k-points) on 4 vCPUs (AMD EPYC), summing to 10 s.", "Together these used 1.8 vCPU-hours."]}}